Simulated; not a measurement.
{"formula": "MnFeAl2", "space_group": "Pmmm", "property": "optical response and colour of a metal", "method": {"name": "r²SCAN", "program": "dft", "known_error": "In our tests on 21 metals, its reflectance near 633 nm missed the measured one by 4 percentage points in the median, but by 19 to 28 in copper, TiN and AuAl₂, and in an earlier test by 38 in VN."}, "notes": ["The spectrum is that of independent particles, without local fields or spin–orbit coupling. The free electrons' damping isn't calculated, but taken as 0.1 eV. The transitions between bands are smeared by 0.1 eV, and their lifetimes, which would smooth peaks and dips, are left out.", "A reflectance is a flat surface's at normal incidence, and the colour is that of its mirror reflection in daylight. They and ε are means over polarisations. The film is free-standing and has that mean ε, and the sunlight is AM1.5G. The sphere is far smaller than the wavelength, and a value for a range is a mean over photon energy.", "These are the figures of the magnetic order that is given, and can change much with that order. The plasma energy and colour can be far off if the moments are false.", "The lowest plasmon is taken as the first energy at which ε₁ rises through zero with an ε₂ under 2, or under 5 if that zero is sharp. The strongest peak of energy loss can lie far higher. Over 8 eV ε₁ often grazes zero, so the plasmon can be many eV wide, and another zero could have counted. Its energy hasn't been tested against measurement.", "The remaining notes are on the crystal's structure and ground state.", "r²SCAN puts the magnetic metals Cr, Fe and Co too low in energy beside many of their compounds, so one that has been made can seem unstable, most of all where that element is among its competing phases.", "r²SCAN can give a metal moments that are too large, or that the real one lacks, and can choose the wrong order."], "caution": "The crystal's structure or ground state is in some doubt; see the notes after the results.", "values": {"unscreened_plasma_energy_of_free_electrons_eV": 3.31, "least_unscreened_plasma_energy_over_polarisations_eV": 2.73, "polarisation_of_plasmon_and_onset": "along b", "lowest_plasmon_eV": 18.0, "interband_onset_eV": null, "reflectance_percent": {"450 nm": 49, "550 nm": 48, "633 nm": 47, "650 nm": 47}, "permittivity_at_633_nm": {"ε1": 7.6, "ε2": 18}, "interband_ε2": {"0.5 eV": 31, "0.75 eV": 38, "1 eV": 23, "1.25 eV": 22, "1.5 eV": 21, "2 eV": 18, "3 eV": 17, "5 eV": 9.9}, "colour_CIELAB": {"L*": 75, "a*": 1, "b*": -1, "C*": 2}, "sunlight_absorbed_by_an_opaque_piece_percent": 49, "daylight_through_a_10_nm_film_percent": 25, "width_of_hyperbolic_range_eV": 0.0, "absorption_of_a_small_sphere_in_water_um2_per_um3": {"400 to 700 nm": 12, "700 to 1350 nm": 5.8}, "mean_interband_ε2_from_800_to_2500_nm": 28}, "structure": {"cell": {"a": 2.785, "b": 3.403, "c": 5.592}, "sites": [["Mn", "1a", 0, 0, 0], ["Fe", "1c", 0, 0, 0.5], ["Al", "2t", 0.5, 0.5, 0.2605]], "relaxed_in": "r²SCAN", "starting_structure": "a calculated one from the Alexandria database"}, "ground_state": {"method": "r²SCAN", "program": "dft", "energy_above_hull_meV_per_atom": 29, "magnetic_order": "antiferromagnetic"}, "notes_on_the_results": {"notes": ["The free electrons' plasma energy is 3.31 eV (2.7 along a, 4.1 along b and 2.9 along c). The plasmon is given for light polarised along b, where the crystal conducts best. That polarisation's ε₁ first rises through zero at 0.59 eV, but with an ε₂ of 50 that is too damped to count as a plasmon. The lowest zero that is sharp, or has little loss, is the plasmon at 18.00 eV.", "Up to 8 eV, the mean ε₂ of the transitions between bands has a local peak of 42 at 0.7 eV. For light polarised along b, the ε₂ of the transitions between bands is already over 1 at 0.3 eV, the lowest energy that is looked at, so no onset is given. A clear window, in which it stays under 1 just above the plasmon, is looked for only where the plasmon lies under 5 eV.", "At 633 nm, depending on the polarisation, it reflects 50% along a, 45% along b and 47% along c, a contrast of 5 points.", "The absorption of a small sphere of it in water has no strong, clear peak between 0.5 and 5 eV, but rises to 47 μm² per μm³ by 5 eV. The sphere's plasmon needs ε₁ near −3.5 and a small ε₂.", "From 3.11 eV to 6.10 eV, ε₁ is negative for one polarisation and positive for another, and that is the widest of several such stretches. But to count as hyperbolic it has to be larger in size than ε₂ in both, and no such range is 0.05 eV wide. Within that stretch it comes nearest at 3.57 eV, where ε is 2.9 + 13i along a, −3.5 + 16i along b and 2.0 + 12i along c.", "The remaining notes are on the crystal's structure and ground state.", "The crystal's relaxation began in space group P4/mmm with 4 atoms in the primitive cell, and didn't keep that symmetry.", "The crystal lies 29 meV per atom above another structure of this formula, one from our own calculations in space group I4/mmm.", "Against the structure on which the magnetic orders were first compared, the lowest one's relaxation strains the crystal by up to 11.0%."]}, "run_times": {"this_property": ["r²SCAN single point with independent-particle optics (8 atoms, 840 k-points, 54 empty bands, spin-polarised): 5.5 min on 16 vCPUs (AMD EPYC)."]}}